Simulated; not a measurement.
{"formula": "CaMgGe2S6", "space_group": "C2/c", "property": "spin–orbit splittings at the band edges", "method": {"name": "r²SCAN with spin–orbit coupling", "program": "dft", "known_error": "In our tests on 11 semiconductors with no atom heavier than tellurium, r²SCAN's split-off energies were typically 5% under the measured ones (in Carrier and Wei, arXiv:cond-mat/0403409), while its gaps are usually too narrow, and its spin splittings have had only one test against measurement (Sakano et al., arXiv:1205.3005)."}, "notes": ["The bands, and so the gap, were made self-consistent with spin–orbit coupling, with no atom moved.", "The crystal has an inversion, which with time reversal keeps every level twofold, so no band's spins are split.", "Coordinates of k are in the reciprocal axes of the conventional cell.", "The remaining notes are on the crystal's structure and ground state.", "The gap in r²SCAN is typically 20 to 30% too narrow, by our tests."], "values": {"r²SCAN_gap_without_the_coupling_eV": 1.73, "r²SCAN_gap_with_the_coupling_eV": 1.73, "valence_top_at": "zone-boundary point k = (1, 0, 0)", "conduction_bottom_at": "Γ", "valence_spin_splitting_meV": 0, "valence_spin_splitting_coefficient_α_eV_Å": 0, "conduction_spin_splitting_meV": 0, "conduction_spin_splitting_coefficient_α_eV_Å": 0}, "structure": {"cell": {"a": 12.172, "b": 11.917, "c": 6.384, "beta": 101.38}, "sites": [["Ca", "4e", 0, 0.102, 0.25], ["Mg", "4e", 0, 0.7175, 0.25], ["Ge", "8f", 0.1989, 0.4144, 0.2758], ["S", "8f", 0.1169, 0.0965, 0.6705], ["S", "8f", 0.1261, 0.2673, 0.1052], ["S", "8f", 0.1401, 0.426, 0.5953]], "relaxed_in": "r²SCAN", "starting_structure": "a calculated one from the Alexandria database"}, "ground_state": {"method": "r²SCAN", "program": "dft", "energy_above_hull_meV_per_atom": 94, "magnetic_order": "none"}, "notes_on_the_results": {"notes": ["Without the coupling, neither edge is a threefold level that lies clear of the other bands, so no split-off energy is given."]}, "run_times": {"this_property": ["r²SCAN+SOC single point with band energies (20 atoms, 24 k-points, with a search for the band edges over many further k-points): 23 s on 16 vCPUs (AMD EPYC)."]}}